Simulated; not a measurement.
{"formula": "BaFeRhAs2", "space_group": "I-4m2", "property": "magnetic ground state among collinear orders", "method": {"name": "r²SCAN", "program": "dft", "known_error": "On metals of V to Ni other than oxides and halides in our tests, it told rightly whether a magnet has a net moment or is an antiferromagnet in 82 of 96, made strong magnets' net moments 14% too large on average, and gave moments to 13 of 22 that have no magnetic order. Its competing phases and elements may have used any of our builds. Put on one zero, their energies agreed within 0.13 meV per atom in nine of ten, but about one magnetic run in fifty ended in another state."}, "notes": ["The moments are spins alone, and a site's is that within a sphere whose radius is about 0.4 of its atom's shortest bond.", "r²SCAN puts the magnetic metals Cr, Fe and Co too low in energy beside many of their compounds, so one that has been made can seem unstable, most of all where that element is among its competing phases.", "Plain r²SCAN's moments in the antiferromagnetic metals that we tested were about right where the measured ones are large, but 1 to 2 μB too high where those are about 2 μB or less. Plain r²SCAN also gives moments, small or large, to many metals that have no magnetic order."], "caution": "Some of these results are doubtful; see the notes after them.", "values": {"magnetic_order": "antiferromagnetic", "kind_of_order_is_decided_in_this_method": true, "net_moment_μB_per_formula_unit": 0.0, "site_moments_μB": {"Fe": [2.83, -2.83], "Rh": [0.06, -0.06]}, "list_of_orders": [{"order": "the ground state's order (spins opposed in all of the Fe–Fe pairs at 4.12 Å and half at 7.00 Å)", "energy_meV_per_magnetic_atom": -198}, {"order": "spins opposed in half of the Fe–Fe pairs at 4.12 Å and half at 7.00 Å", "energy_meV_per_magnetic_atom": -116}, {"order": "parallel spins", "energy_meV_per_magnetic_atom": 0}, {"order": "spins opposed in none of the Fe–Fe pairs at 4.12 Å and all at 7.00 Å", "energy_meV_per_magnetic_atom": 31}]}, "structure": {"cell": {"a": 4.113, "c": 12.673}, "sites": [["Ba", "2a", 0, 0, 0], ["Fe", "2c", 0, 0.5, 0.25], ["Rh", "2d", 0, 0.5, 0.75], ["As", "4e", 0, 0, 0.3526]], "relaxed_in": "r²SCAN", "starting_structure": "a calculated one, made by putting other elements into a structure from the Materials Project or the Crystallography Open Database and relaxing it with the learned potential PET-OMat"}, "ground_state": {"method": "r²SCAN", "program": "dft", "energy_above_hull_meV_per_atom": 39}, "notes_on_the_results": {"notes": ["By their coarse meshes of k-points, the list's energies can be several meV off.", "Spins are opposed in all of the Fe–Fe pairs at 4.11 Å and in none at 5.82 Å. The spins form alternating (110) layers, 2.9 Å apart.", "This is the lowest state found from five collinear starts. The list's distances and energies, per Fe, are from rougher runs with fewer k-points, on the structure relaxed from parallel spins. With the two compared states relaxed and with the full k-points, this state lies 205 meV per Fe below parallel spins. The list leaves out the state without moments, which lies at +373.", "In its magnetic order, a distortion strains the crystal by up to 0.7%, which is averaged out in the structure that is given."]}}